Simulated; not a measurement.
{"formula": "Y5Sn3Ge", "space_group": "P6_3/mcm", "property": "electric field gradients and quadrupole couplings", "method": {"name": "r²SCAN", "program": "dft", "known_error": "In our tests on 74 crystals, 83 quadrupole couplings of various elements lay typically 10% from the measured ones, and within 25% four times in five, though small ones can be far off."}, "notes": ["The gradients are for atoms at rest. Vzz is the tensor's principal value of largest size. A coupling is the size of eQVzz/h, for the isotope's tabulated quadrupole moment Q (Stone, IAEA, INDC(NDS)-0833, 2021). A site's number counts its element's sites in the structure's order.", "Spin–orbit coupling is left out, which can move the gradients at and beside Sn. In our tests it moved some heavy elements' by next to nothing, and Bi's in Bi₂Se₃ by over half."], "caution": "Some of these results are doubtful; see the notes after them.", "values": {"sites": {"Y1": {"Vzz_1e21_V_per_m2": 0.94, "asymmetry": 0.0}, "Y2": {"Vzz_1e21_V_per_m2": -4.51, "asymmetry": 0.04}, "Sn": {"Vzz_1e21_V_per_m2": 8.47, "asymmetry": 0.43}, "Ge": {"Vzz_1e21_V_per_m2": 13.8, "asymmetry": 0.0, "Vzz_axis": "along c", "isotope": "73Ge", "quadrupole_coupling_size_MHz": 65.4, "highest_NQR_line_MHz": 10.9}}}, "structure": {"cell": {"a": 9.201, "c": 6.567}, "sites": [["Y", "4d", "1/3", "2/3", 0], ["Y", "6g", 0.2525, 0, 0.25], ["Sn", "6g", 0.6055, 0, 0.25], ["Ge", "2b", 0, 0, 0]], "relaxed_in": "r²SCAN", "starting_structure": "a guess, made by putting other elements into another crystal's structure, and relaxing or resizing it with learned potentials"}, "ground_state": {"method": "r²SCAN", "program": "dft", "energy_above_hull_meV_per_atom": 13, "magnetic_order": "none"}, "notes_on_the_results": {"notes": ["By Löwdin's projections, Ge's p orbital along the axis of Vzz holds 0.86 electrons, and the two across it 1.10 each on average. These counts move charge from anions to cations, so they compare only between sites with like neighbours, and to about 0.03 electron. In our tests such counts followed large changes of a gradient, but not always those of about 10%.", "At Y1, Y2 and Sn, a coarser mesh of k-points may change the gradient by up to a quarter, or by 0.04 × 10²¹ V/m² where it is small."]}, "run_times": {"this_property": ["r²SCAN single point with electric field gradients, 2 runs (18 atoms): 15 s (288 k-points) and 18 s (490 k-points) on 16 vCPUs (AMD EPYC).", "r²SCAN single point (18 atoms, 288 k-points): 21 s on 16 vCPUs (AMD EPYC).", "Together these used 14 vCPU-minutes."]}}